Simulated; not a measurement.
{"formula": "MgGeO3", "space_group": "R-3", "property": "surface energy and band edges", "of": {"face": "(0 0 0 1)", "termination": "Mg, with 3 O at 0.88 Å beneath it as cut"}, "method": {"name": "r²SCAN on a slab, with HSE06 for the band edges that are marked so", "program": "dft", "known_error": "In our tests on ten faces, ionisation energies were on average 0.4 eV off in HSE06 and 0.8 in r²SCAN, and up to 1.1 and 1.7 too low (MgO), and seven faces' affinities 0.3 and 0.4 eV off on average, and up to 0.9 and 1.2; the surface energy is untested."}, "notes": ["The band edges are the crystal's own, and leave out the face's states in the gap.", "The cut breaks 28.4 Mg–O (2.18 Å) bonds per nm², for the two new faces together.", "The slab is bare and stoichiometric. A learned potential (PET-OMat) chose its cut and starting positions, from which r²SCAN relaxed it, with its middle held. A reconstruction may have been missed.", "The remaining notes are on the crystal's structure and ground state.", "The measured crystal that matches it was made under high pressure, and may be only metastable at normal pressure.", "A real form can lie above another if it is made at high pressure or temperature. DFT can also misrank two forms, as r²SCAN puts rutile above anatase, and hcp Co above bcc.", "The gap in r²SCAN is typically 20 to 30% too narrow, by our tests."], "caution": "Some of these results are doubtful; see the notes after them.", "values": {"surface_energy_J_per_m2": 1.14, "ionisation_energy_eV": 5.92, "electron_affinity_eV": 1.06, "ionisation_energy_hse06_eV": 6.68, "electron_affinity_hse06_eV": 0.74, "gap_at_face_eV": 4.73, "empty_surface_states_below_conduction_bottom_eV": 0.12, "tensile_surface_stress_averaged_over_directions_N_per_m": -2.0, "outer_atoms_move_out_from_slab_middle_A": {"Mg": -0.51}}, "structure": {"cell": {"a": 4.943, "c": 13.749}, "sites": [["Mg", "6c", 0, 0, 0.1415], ["Ge", "6c", 0, 0, 0.3463], ["O", "18f", 0.0175, 0.3759, 0.9227]], "relaxed_in": "r²SCAN", "starting_structure": "a measured one from the Crystallography Open Database", "slab": {"atoms": 50, "thickness_A": 22.9, "surface_cell": {"a": 4.94, "b": 4.94, "gamma": 120.0}}}, "ground_state": {"method": "r²SCAN", "program": "dft", "energy_above_hull_meV_per_atom": 9, "magnetic_order": "none"}, "notes_on_the_results": {"notes": ["The lowest of the face's empty states lies only 1.18 eV under the vacuum level, and so may reach well outside the face.", "The remaining notes are on the crystal's structure and ground state.", "The crystal lies 9 meV per atom above another structure of this formula, a measured one (COD 9000963) in space group C2/c."]}, "run_times": {"this_property": ["The learned potential PET-OMat, first guess at the structure, which DFT may not use (10 atoms): 12 s on 4 vCPUs (AMD EPYC).", "The learned potential PET-OMat, screening and relaxations of candidate slabs, 3 runs (at most 128 atoms): from 49 s (1 face) to 6.1 min (14 faces) on 16 vCPUs (AMD EPYC), summing to 8.0 min.", "r²SCAN relaxation in a fixed cell, 6 runs (cell with vacuum): from 9 s (30 atoms, 16 k-points, 6 steps) to 18 s (50 atoms, 12 k-points, 7 steps) on 16 vCPUs (AMD EPYC), summing to 75 s.", "r²SCAN single point, 7 runs: from 6 s to 13 s (both of those: 30 atoms, 9 k-points, cell with vacuum) on 4 vCPUs (AMD EPYC), summing to 60 s.", "r²SCAN single point, 5 runs (cell with vacuum): from 9 s (50 atoms, 25 k-points) to 21 s (50 atoms, 20 k-points) on 16 vCPUs (AMD EPYC), summing to 71 s.", "r²SCAN single point with band energies, 3 runs (50 atoms, cell with vacuum): from 19 s (25 k-points, bands at 14 k-points) to 37 s (20 k-points, bands at 38 k-points) on 16 vCPUs (AMD EPYC), summing to 84 s.", "r²SCAN single point with band energies, 2 runs (10 atoms, bands at 1 k-point): 5 s (4×4×4 k-mesh) and 5 s (81 k-points) on 4 vCPUs (AMD EPYC).", "HSE06 single point with band energies (10 atoms, 4×4×4 k-mesh, bands at 2 k-points): 12 s on 16 vCPUs (Intel Xeon).", "HSE06 single point, 3 runs (30 atoms, 9 k-points, cell with vacuum): 45 s to 1.9 min each on 16 vCPUs (AMD EPYC), summing to 4.4 min.", "Together these used 4.5 vCPU-hours.", "These runs were for 3 cuts of its faces together."]}}